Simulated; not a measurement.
{"formula": "La3AsTe6", "space_group": "Cmc2_1", "property": "relaxed structure and formation energy", "method": {"name": "r²SCAN+rVV10", "program": "dft"}, "notes": ["The values with spin–orbit coupling rest on a further run, with no atom moved. All the others leave it out.", "The hull is built from a list of measured and predicted phases of these elements, in the same method. Most of those were relaxed by a learned potential and then loosely by DFT, which in a few left the potential's cell as it was.", "A label such as La1 counts that element's sites, in the structure's order.", "The formation energy is relative to double hcp La, grey As and trigonal Te.", "Our list of phases has no other structure of this formula, so none was compared.", "Without spin–orbit coupling, a narrow gap in r²SCAN+rVV10 of a compound of Sb, Te, Hg or Tl can be too wide as well as too narrow."], "caution": "Some of these results are doubtful; see the notes after them.", "values": {"formation_energy_eV_per_atom": -1.321, "energy_above_hull_meV_per_atom": 156, "cohesive_energy_eV_per_atom": 4.4, "band_gap_eV": 0.81, "gap_is_direct": false, "least_direct_gap_eV": 0.91, "density_g_per_cm3": 5.78, "volume_Å3_per_atom": 36.11, "magnetic_order": "none", "formation_energy_with_spin_orbit_eV_per_atom": -1.316, "band_gap_with_spin_orbit_eV": 0.72, "least_direct_gap_with_spin_orbit_eV": 0.85, "dimensions_of_bonding": 3, "is_polar": true, "nearest_neighbours_Å": {"As–Te": 2.66, "La–Te": 3.17}, "neighbours": {"La1 and La2": "7 Te at 3.17 to 3.38 Å", "As": "4 Te (2 at 2.66, 1 at 2.87 and 1 at 2.97 Å)", "Te1 and Te3": "1 As at 2.66 to 2.87 Å and 3 La at 3.28 to 3.38 Å", "Te2": "1 As at 2.97 Å and 4 La (2 at 3.25 and 2 at 3.37 Å)", "Te4": "4 La (1 at 3.17, 1 at 3.18 and 2 at 3.23 Å)"}, "lowest_mixture_of_other_formulas": [{"formula": "LaTe2", "space_group": "P4bm", "share_of_atoms": 0.9, "formation_energy_eV_per_atom": -1.642, "structure_is_from": "the Materials Project"}, {"formula": "As", "share_of_atoms": 0.1}], "energy_above_that_mixture_meV_per_atom": 156}, "structure": {"cell": {"a": 12.329, "b": 15.305, "c": 7.655}, "sites": [["La", "4a", 0, 0.0986, 0], ["La", "8b", 0.1804, 0.4017, 0.1098], ["As", "4a", 0, 0.3186, 0.6358], ["Te", "4a", 0, 0.2674, 0.2751], ["Te", "4a", 0, 0.4818, 0.8456], ["Te", "8b", 0.163, 0.2427, 0.8055], ["Te", "8b", 0.1633, 0.0344, 0.3048]], "relaxed_in": "r²SCAN+rVV10", "before_relaxation": {"source": "a guess, made by putting other elements into a known structure and scaling its cell", "space_group": "Cmc2_1", "cell": {"a": 12.273, "b": 15.276, "c": 8.012}, "sites": [["La", "4a", 0, 0.1036, 0], ["La", "8b", 0.1882, 0.3982, 0.0586], ["As", "4a", 0, 0.3163, 0.6317], ["Te", "4a", 0, 0.2826, 0.203], ["Te", "4a", 0, 0.4689, 0.7867], ["Te", "8b", 0.1602, 0.242, 0.7752], ["Te", "8b", 0.1615, 0.0183, 0.2793]]}}, "notes_on_the_results": {"notes": ["DFT reaches this structure both by itself and after a learned potential has taken the relaxation's first steps. No distortion of lower symmetry was looked for, except any that an order of spins or orbitals brings, so the crystal may be unstable against one.", "The crystal's relaxation moved far from the starting structure.", "No moments survive from a start with parallel spins.", "The band gap is indirect, from a point near k = (0.11, 0, 0.18) to a point near k = (0, 1, 0.14). The least direct gap lies at the zone-boundary point k = (0, 1, 0). Here k is in the reciprocal axes of the conventional cell."], "on_the_method": {"known_error": "On compounds with a large volume per atom in our tests, it missed measured formation enthalpies by 0.06 eV per atom and volumes by 1.7% on average. Its competing phases and elements may have used any of our builds. Put on one zero, their energies agreed within 0.13 meV per atom in nine of ten, but about one magnetic run in fifty ended in another state."}}, "run_times": {"relaxation_and_ground_state": ["The learned potential PET-MAD, first guess at the structure, which DFT may not use (20 atoms): 16 s on 4 vCPUs (Intel Xeon).", "r²SCAN+rVV10 single point, 3 runs (20 atoms): from 22 s (64 k-points) to 23 s (3×3×3 k-mesh, spin-polarised) on 16 vCPUs (AMD EPYC), summing to 67 s.", "r²SCAN+rVV10 single point, 2 runs (20 atoms, 16 k-points): 25 s and 60 s (spin-polarised) on 4 vCPUs (AMD EPYC).", "r²SCAN+rVV10 relaxation, 6 runs (20 atoms): from 16 s (8 k-points, 6 steps) to 69 s (3×3×3 k-mesh, 13 steps) on 16 vCPUs (AMD EPYC), summing to 4.5 min.", "r²SCAN+rVV10 single point with band energies, 4 runs (20 atoms, 36 k-points): from 18 s (bands at 7 k-points) to 48 s (bands at 57 k-points) on 16 vCPUs (AMD EPYC), summing to 2.0 min.", "r²SCAN+rVV10+SOC single point with band energies (20 atoms, 16 k-points, bands at 12 k-points): 65 s on 16 vCPUs (AMD EPYC).", "Together these used 2.4 vCPU-hours."]}}